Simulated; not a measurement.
{"film": "amorphous In–Ga–Zn oxide (In:Ga:Zn = 1:3:6)", "defect": "an oxygen vacancy", "method": "Plane-wave PAW DFT in VASP 6.6.1, with the potentials In_d, Ga_d_GW, Zn, O and H, at 450 eV, in a periodic amorphous cell of about 72 metal atoms, made self-consistent at the one k-point (¼, ¼, ¼). Each run begins with a rough one in PBEsol, which in a charged cell gives a BRMIX warning, as it starts from neutral atoms. Every run is a single point at a structure that r²SCAN relaxed in our DFT code, in a cell that a learned potential had quenched. A defect's structure is a minimum from a search about one site. It needn't be the lowest there, nor its charge the stable one. The cell has one defect for about 100 O, and a uniform background cancels any charge. Its O are matched to the perfect film's by the least movement, which also names any vacant site, and a distance from the defect is from the nearest of that site and its H. The O K edge is the absorption of X-rays by one O's 1s electron, in the dipole approximation, as the mean of three polarisations. The cell is made self-consistent, without spin, with a whole 1s electron or half of one taken from that O and from the cell, in the meta-GGA r²SCAN or LAK. With that density held, the empty levels are found at four special k-points. A line's energy is its level, plus the cost in total energy of the whole hole in the same functional, plus one constant for each method, which puts crystalline ZnO's highest peak at 537.6 eV, the median of seven published spectra, which span 1.1 eV. Lines are Gaussians, 1 eV wide at half height, and there are no vibrations or excitations of a second electron. Everything is for 528 to 548 eV. The edge is where the cross-section first reaches 0.25 Mb, the mean energy is weighted by it, and a peak is a maximum that stands out by 3% of the highest. An initial-state shift is the depth of r²SCAN's 1s level with no hole, less the mean in the perfect cell. For that, the levels of the half of the atoms that lie furthest from the defect are aligned with the perfect cell's. The O is the hydroxyl's, or at a vacancy the one within 4 Å whose level the vacancy changes most, up or down. It's compared with the O at the same site of the perfect film. A film's spectrum would be the mean over all its O. In, Ga and Zn count as bonded to O within 2.65, 2.35 and 2.5 Å, and to H within 2.45, 2.2 and 2.25, and H to O within 1.3.", "film's_making": "The film is modelled by 8 cubic, periodic and stoichiometric cells of 154 atoms, with no surface and no hydrogen of their own. A learned potential cooled each from a melt, at 10 K/ps from 1,900 to 700 K, at no pressure. r²SCAN relaxed the cells to zero pressure, though a cube keeps a shear stress of about 1 GPa, and aged them: it put a vacancy (neutral, and +2) or a proton at each O, or a hydride beside each metal atom, relaxed, undid that and relaxed again, and kept any form that was over 0.04 eV lower with no O–O or metal–metal bond. A wider search can still find lower ones. A sputtered or ALD film isn't made so, and its structure may differ.", "known_errors": "At three sites in r²SCAN with a whole hole, a 3×3×3 mesh in place of the four k-points changed the cross-section by 1% on average, and moved the edge and peaks by at most 0.1 eV, though a faint peak can come or go. No larger cell was tried, and no second code has repeated a spectrum.", "lab_check": "Six measured peaks of crystalline β-Ga₂O₃, In₂O₃ and Mg(OH)₂ were compared with our nearest ones. On the scale that we had fixed beforehand, from the highest peaks of ZnO and MgO, r²SCAN's with a whole hole were 1.0 eV off on average, or 30% of the peaks' spacing, which misses our bar of 15%. That matched different peaks of MgO, so after seeing the spectra we set the scale here on ZnO alone. On it the miss is 0.5 eV (15%) with a whole hole in either functional, which is no fresh test. Half a hole does as well on the oxides, but gives no separate first peak in the hydroxide. The heights weren't checked, and we found no measured spectrum of a film like these or of a defect.", "series": "O K edges: oxygen vacancies in amorphous In–Ga–Zn oxide (In:Ga:Zn = 1:3:6)", "cell": {"name": "cell 2, site 80", "atoms_with_no_defect": "In7 Ga21 Zn42 O84", "side_Å": 12.38, "film's_density_g/cm³": 5.44}, "charge": "0", "metals_about_the_vacant_site_in_the_perfect_film": "InGaZn2", "atoms_within_4_Å_of_the_defect_or_described_below,_by_their_numbers_in_this_cell,_xyz_in_Å": "the vacant site: 0.00 0.00 0.00; Ga 7: 1.51 -0.12 0.71; Zn 37: 0.00 -1.52 -0.81; Zn 56: 0.18 1.33 -1.29; O 136: -1.91 -1.63 -1.06; O 113: 1.10 -1.32 2.14; O 77: -1.52 1.02 -2.08; In 2: -2.75 0.24 -0.59; O 88: 0.34 2.99 -0.23; O 119: 2.24 1.30 1.67; O 134: 3.10 -0.49 -0.31; O 101: 1.11 -1.94 -2.37; O 86: 1.71 1.26 -2.51; O 70: -2.82 1.71 0.91; Ga 25: -0.43 -1.30 3.26; Zn 62: -1.13 3.21 0.98; O 104: -0.54 -3.55 -0.05; Zn 66: 2.16 3.00 0.70; Zn 45: -2.23 1.26 2.76; Zn 40: 0.86 -3.36 1.49; Zn 29: 3.30 1.24 -1.35; O 149: -2.08 -0.59 3.14", "O": "atom 77", "is": "the most changed O within 4 Å", "neighbours_(and_how_many_O_each_metal_has)": "Zn at 1.91 Å (3 O), Zn at 1.96 Å (5 O), In at 2.08 Å (4 O)", "from_the_defect_Å": 2.77, "in_the_perfect_film": "Zn at 1.92 Å (4 O), Zn at 1.94 Å (5 O), In at 2.08 Å (5 O)", "moved_from_there_Å": 0.16, "initial-state_shift_in_r²SCAN_eV": -0.42, "of_which_the_change_from_the_perfect_film_eV": 0.26, "absorption_in_the_perfect_film": {"cross-section_in_Mb_at_every_0.5_eV_from_528_eV": {"r²SCAN, whole hole": "0.00 0.00 0.00 0.00 0.03 0.09 0.16 0.26 0.38 0.48 0.55 0.66 0.82 0.99 1.10 1.06 0.97 0.89 0.79 0.67 0.60 0.57 0.53 0.47 0.40 0.40 0.43 0.42 0.37 0.35 0.34 0.31 0.27 0.25 0.27 0.33 0.34 0.33 0.35 0.39 0.43", "r²SCAN, half a hole": "0.00 0.00 0.00 0.02 0.07 0.13 0.21 0.30 0.37 0.43 0.49 0.60 0.74 0.93 1.07 1.13 1.18 1.21 1.10 0.94 0.81 0.75 0.68 0.58 0.54 0.56 0.56 0.49 0.46 0.45 0.41 0.36 0.30 0.31 0.36 0.36 0.35 0.36 0.40 0.44 0.45", "LAK, whole hole": "0.00 0.00 0.00 0.01 0.04 0.09 0.16 0.26 0.38 0.48 0.57 0.71 0.87 1.01 1.07 1.01 0.93 0.87 0.77 0.64 0.58 0.55 0.51 0.44 0.38 0.38 0.41 0.40 0.35 0.34 0.33 0.29 0.26 0.24 0.26 0.32 0.33 0.33 0.35 0.39 0.42"}, "peaks_in_eV_(and_Mb)": {"r²SCAN, whole hole": "535.1 (1.10), 541.1 (0.43)", "r²SCAN, half a hole": "536.4 (1.21)", "LAK, whole hole": "534.9 (1.07), 541.1 (0.41)"}, "edge_eV": {"r²SCAN, whole hole": 531.46, "r²SCAN, half a hole": 531.22, "LAK, whole hole": 531.47}, "mean_energy_eV": {"r²SCAN, whole hole": 538.18, "r²SCAN, half a hole": 538.38, "LAK, whole hole": 538.12}}, "absorption_with_the_defect": {"cross-section_in_Mb_at_every_0.5_eV_from_528_eV": {"r²SCAN, whole hole": "0.00 0.00 0.00 0.00 0.04 0.15 0.25 0.31 0.40 0.52 0.69 0.77 0.77 0.84 0.90 0.88 0.84 0.78 0.72 0.65 0.59 0.55 0.49 0.44 0.39 0.36 0.40 0.44 0.42 0.39 0.38 0.37 0.36 0.35 0.38 0.44 0.44 0.39 0.38 0.42 0.45", "r²SCAN, half a hole": "0.00 0.00 0.00 0.02 0.10 0.23 0.33 0.37 0.41 0.52 0.70 0.77 0.75 0.80 0.92 1.00 1.04 1.07 0.99 0.84 0.74 0.66 0.62 0.55 0.48 0.49 0.53 0.51 0.48 0.46 0.45 0.43 0.41 0.42 0.48 0.49 0.44 0.42 0.44 0.48 0.49", "LAK, whole hole": "0.00 0.00 0.00 0.01 0.06 0.16 0.24 0.30 0.39 0.52 0.70 0.80 0.82 0.87 0.87 0.85 0.81 0.75 0.70 0.63 0.58 0.54 0.46 0.41 0.37 0.35 0.38 0.41 0.39 0.38 0.38 0.36 0.34 0.34 0.37 0.44 0.44 0.38 0.38 0.41 0.44"}, "peaks_in_eV_(and_Mb)": {"r²SCAN, whole hole": "535.0 (0.90), 541.5 (0.44), 545.7 (0.45)", "r²SCAN, half a hole": "536.4 (1.07), 541.1 (0.53), 545.3 (0.50)", "LAK, whole hole": "534.8 (0.88), 541.5 (0.41), 545.7 (0.45)"}, "edge_eV": {"r²SCAN, whole hole": 530.97, "r²SCAN, half a hole": 530.58, "LAK, whole hole": 531.09}, "mean_energy_eV": {"r²SCAN, whole hole": 538.43, "r²SCAN, half a hole": 538.5, "LAK, whole hole": 538.38}}, "change_from_the_perfect_film_eV": {"edge": {"r²SCAN, whole hole": -0.49, "r²SCAN, half a hole": -0.64, "LAK, whole hole": -0.38}, "mean energy": {"r²SCAN, whole hole": 0.25, "r²SCAN, half a hole": 0.12, "LAK, whole hole": 0.26}}, "run_times": ["r²SCAN ground state, with core levels and field gradients, in VASP, 2 runs (153 to 154 atoms): 357 to 503 s each on 16 vCPUs (Intel Xeon).", "r²SCAN single point with a core hole, and its absorption at that density, in VASP, 2 runs (153 to 154 atoms): 1,713 to 1,846 s each on 16 vCPUs (AMD EPYC, Intel Xeon).", "r²SCAN single point with half a core hole, and its absorption at that density, in VASP, 2 runs (153 to 154 atoms): 1,481 to 1,899 s each on 16 vCPUs (AMD EPYC).", "LAK single point with a core hole, and its absorption at that density, in VASP, 2 runs (153 to 154 atoms): 1,026 to 1,471 s each on 16 vCPUs (AMD EPYC, Intel Xeon).", "LAK ground state, with core levels and field gradients, in VASP, 2 runs (153 to 154 atoms): 524 to 586 s each on 16 vCPUs (AMD EPYC, Intel Xeon)."]}